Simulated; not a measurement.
{"series": "Core levels after adsorption of ammonia and the methylamines on Ir(111), with a quarter layer of O in fcc hollows (2×2)", "what_changes": "the number of methyl groups", "about": "These values are gathered from the members' own records, and the series may have further members that aren't given here. A pair of members is compared in the methods that have both. The methods disagree on it if two put it in opposite orders, each by more than any stated margin, and it's otherwise too close to tell if one is within that margin. Signs are counted likewise. A percentage is null where the mean size is within the margin. Agreement between methods doesn't show that they're right.", "quantities": [{"quantity": "N 1s binding energy from the Fermi level, in eV", "methods_and_checks": ["Plane-wave PAW DFT in VASP 6.6.1, as the difference of total energies with and without a core hole, corrected on a surface for the hole's periodic images. Each functional takes the same structure, which r²SCAN+rVV10 in our DFT code relaxed, mostly from a learned potential's proposal. Each element's binding energies are tied to one measured line, so the functionals' agreement on their size shows little, and it's their changes between members that test them. The runs have a frozen core, and on our test molecules r²SCAN's 2p shifts of Al, Si, P and S were on average 6 to 7% larger than all-electron PySCF's, by up to 0.6 eV, and some metals' were off by as large a share or more. A small shift whose initial- and final-state parts nearly cancel can be off by a larger one. A member with unlike atoms of an element gives the sort that its note names. Unless the quantity names an element, that atom can be of another element from one member to the next, as the one that binds comes first. Outside metals each face has its own zero, its vacuum level, so a change of binding energy between faces includes that of their potentials, and spectra wouldn't show it as it stands. Members can differ in their site and coverage, and their own records have the known errors."], "members": [{"member": "NH3", "note": "1s of N in NH3, bonded to 3 H, and to Ir of the surface", "r²SCAN": 400.2, "RPBE": 400.26, "PBEsol": 400.19}, {"member": "MeNH2", "note": "1s of N in MeNH2, bonded to 2 H and C, and to Ir of the surface; its sort is unchecked against measurements", "r²SCAN": 399.84, "RPBE": 399.93, "PBEsol": 399.91}, {"member": "HNMe2", "note": "1s of N in HNMe2, bonded to H and 2 C, and to Ir of the surface; its sort is unchecked against measurements", "r²SCAN": 399.81, "RPBE": 399.9, "PBEsol": 399.93}, {"member": "NMe3", "note": "1s of N in NMe3, bonded to 3 C, and to Ir of the surface; its sort is unchecked against measurements", "r²SCAN": 399.74, "RPBE": 399.85, "PBEsol": 399.94}], "agreement": {"margin": 0.1, "all methods": {"on_each_member's_sign": {"agree": 4, "disagree": 0}, "on_each_pair's_order": {"agree": 3, "disagree": 0, "too_close_to_tell": 3}}, "RPBE against r²SCAN": {"on_each_member's_sign": {"agree": 4, "disagree": 0}, "on_each_pair's_order": {"agree": 3, "disagree": 0, "too_close_to_tell": 3}, "mean_difference": 0.0875, "mean_absolute_difference_as_percent_of_the_mean_size": 0.0, "mean_absolute_difference_in_changes_between_members_as_percent_of_their_mean_size": 10.6}, "PBEsol against r²SCAN": {"on_each_member's_sign": {"agree": 4, "disagree": 0}, "on_each_pair's_order": {"agree": 3, "disagree": 0, "too_close_to_tell": 3}, "mean_difference": 0.095, "mean_absolute_difference_as_percent_of_the_mean_size": 0.0, "mean_absolute_difference_in_changes_between_members_as_percent_of_their_mean_size": 48.2}}}, {"quantity": "shift of the named atom's line from the free molecule's, in eV", "methods_and_checks": ["Plane-wave PAW DFT in VASP 6.6.1, as the difference of total energies with and without a core hole, corrected on a surface for the hole's periodic images. Each functional takes the same structure, which r²SCAN+rVV10 in our DFT code relaxed, mostly from a learned potential's proposal. Each element's binding energies are tied to one measured line, so the functionals' agreement on their size shows little, and it's their changes between members that test them. The runs have a frozen core, and on our test molecules r²SCAN's 2p shifts of Al, Si, P and S were on average 6 to 7% larger than all-electron PySCF's, by up to 0.6 eV, and some metals' were off by as large a share or more. A small shift whose initial- and final-state parts nearly cancel can be off by a larger one. A member with unlike atoms of an element gives the sort that its note names. Unless the quantity names an element, that atom can be of another element from one member to the next, as the one that binds comes first. Outside metals each face has its own zero, its vacuum level, so a change of binding energy between faces includes that of their potentials, and spectra wouldn't show it as it stands. Members can differ in their site and coverage, and their own records have the known errors."], "members": [{"member": "NH3", "note": "1s of N in NH3, bonded to 3 H, and to Ir of the surface; counted from free NH3's N bonded to 3 H", "r²SCAN": 0.39, "RPBE": 0.21, "PBEsol": 0.4}, {"member": "MeNH2", "note": "1s of N in MeNH2, bonded to 2 H and C, and to Ir of the surface; counted from free MeNH2's N bonded to 2 H and C; its sort is unchecked against measurements", "r²SCAN": 0.46, "RPBE": 0.32, "PBEsol": 0.5}, {"member": "HNMe2", "note": "1s of N in HNMe2, bonded to H and 2 C, and to Ir of the surface; counted from free HNMe2's N bonded to H and 2 C; its sort is unchecked against measurements", "r²SCAN": 0.66, "RPBE": 0.53, "PBEsol": 0.7}, {"member": "NMe3", "note": "1s of N in NMe3, bonded to 3 C, and to Ir of the surface; counted from free NMe3's N bonded to 3 C; its sort is unchecked against measurements", "r²SCAN": 0.7, "RPBE": 0.58, "PBEsol": 0.76}], "agreement": {"margin": 0.1, "all methods": {"on_each_member's_sign": {"agree": 4, "disagree": 0}, "on_each_pair's_order": {"agree": 4, "disagree": 0, "too_close_to_tell": 2}}, "RPBE against r²SCAN": {"on_each_member's_sign": {"agree": 4, "disagree": 0}, "on_each_pair's_order": {"agree": 4, "disagree": 0, "too_close_to_tell": 2}, "mean_difference": -0.143, "mean_absolute_difference_as_percent_of_the_mean_size": 25.8, "mean_absolute_difference_in_changes_between_members_as_percent_of_their_mean_size": 16.8}, "PBEsol against r²SCAN": {"on_each_member's_sign": {"agree": 4, "disagree": 0}, "on_each_pair's_order": {"agree": 4, "disagree": 0, "too_close_to_tell": 2}, "mean_difference": 0.0375, "mean_absolute_difference_as_percent_of_the_mean_size": 6.8, "mean_absolute_difference_in_changes_between_members_as_percent_of_their_mean_size": 13.3}}}, {"quantity": "shift from the substrate's own line, of a surface atom that the species has changed, in eV", "methods_and_checks": ["Plane-wave PAW DFT in VASP 6.6.1, as the difference of total energies with and without a core hole, corrected on a surface for the hole's periodic images. Each functional takes the same structure, which r²SCAN+rVV10 in our DFT code relaxed, mostly from a learned potential's proposal. Each element's binding energies are tied to one measured line, so the functionals' agreement on their size shows little, and it's their changes between members that test them. The runs have a frozen core, and on our test molecules r²SCAN's 2p shifts of Al, Si, P and S were on average 6 to 7% larger than all-electron PySCF's, by up to 0.6 eV, and some metals' were off by as large a share or more. A small shift whose initial- and final-state parts nearly cancel can be off by a larger one. A member with unlike atoms of an element gives the sort that its note names. Unless the quantity names an element, that atom can be of another element from one member to the next, as the one that binds comes first. Outside metals each face has its own zero, its vacuum level, so a change of binding energy between faces includes that of their potentials, and spectra wouldn't show it as it stands. Members can differ in their site and coverage, and their own records have the known errors."], "members": [{"member": "NH3", "note": "4f7/2 of surface Ir bonded to 9 Ir, and to N of the species", "r²SCAN": -0.24, "RPBE": -0.24, "PBEsol": -0.23}, {"member": "MeNH2", "note": "4f7/2 of surface Ir bonded to 9 Ir, and to N of the species; its sort is unchecked against measurements", "r²SCAN": -0.26, "RPBE": -0.27, "PBEsol": -0.26}, {"member": "HNMe2", "note": "4f7/2 of surface Ir bonded to 9 Ir, and to N of the species; its sort is unchecked against measurements", "r²SCAN": -0.33, "RPBE": -0.33, "PBEsol": -0.32}, {"member": "NMe3", "note": "4f7/2 of surface Ir bonded to 9 Ir, and to N of the species; its sort is unchecked against measurements", "r²SCAN": -0.42, "RPBE": -0.43, "PBEsol": -0.4}], "agreement": {"margin": 0.1, "all methods": {"on_each_member's_sign": {"agree": 4, "disagree": 0}, "on_each_pair's_order": {"agree": 2, "disagree": 0, "too_close_to_tell": 4}}, "RPBE against r²SCAN": {"on_each_member's_sign": {"agree": 4, "disagree": 0}, "on_each_pair's_order": {"agree": 2, "disagree": 0, "too_close_to_tell": 4}, "mean_difference": -0.005, "mean_absolute_difference_as_percent_of_the_mean_size": 1.6, "mean_absolute_difference_in_changes_between_members_as_percent_of_their_mean_size": 6.6}, "PBEsol against r²SCAN": {"on_each_member's_sign": {"agree": 4, "disagree": 0}, "on_each_pair's_order": {"agree": 2, "disagree": 0, "too_close_to_tell": 4}, "mean_difference": 0.01, "mean_absolute_difference_as_percent_of_the_mean_size": 3.2, "mean_absolute_difference_in_changes_between_members_as_percent_of_their_mean_size": 9.8}}}, {"quantity": "C 1s binding energy from the Fermi level, in eV", "methods_and_checks": ["Plane-wave PAW DFT in VASP 6.6.1, as the difference of total energies with and without a core hole, corrected on a surface for the hole's periodic images. Each functional takes the same structure, which r²SCAN+rVV10 in our DFT code relaxed, mostly from a learned potential's proposal. Each element's binding energies are tied to one measured line, so the functionals' agreement on their size shows little, and it's their changes between members that test them. The runs have a frozen core, and on our test molecules r²SCAN's 2p shifts of Al, Si, P and S were on average 6 to 7% larger than all-electron PySCF's, by up to 0.6 eV, and some metals' were off by as large a share or more. A small shift whose initial- and final-state parts nearly cancel can be off by a larger one. A member with unlike atoms of an element gives the sort that its note names. Unless the quantity names an element, that atom can be of another element from one member to the next, as the one that binds comes first. Outside metals each face has its own zero, its vacuum level, so a change of binding energy between faces includes that of their potentials, and spectra wouldn't show it as it stands. Members can differ in their site and coverage, and their own records have the known errors."], "members": [{"member": "MeNH2", "note": "1s of C in MeNH2, bonded to 3 H and N; its sort is unchecked against measurements", "r²SCAN": 285.49, "RPBE": 285.57, "PBEsol": 285.46}, {"member": "HNMe2", "note": "1s of C in HNMe2, bonded to 3 H and N; its sort is unchecked against measurements", "r²SCAN": 285.21, "RPBE": 285.29, "PBEsol": 285.2}, {"member": "NMe3", "note": "1s of C in NMe3, bonded to 3 H and N; its sort is unchecked against measurements", "r²SCAN": 285.05, "RPBE": 285.13, "PBEsol": 285.04}], "agreement": {"margin": 0.1, "all methods": {"on_each_member's_sign": {"agree": 3, "disagree": 0}, "on_each_pair's_order": {"agree": 3, "disagree": 0}}, "RPBE against r²SCAN": {"on_each_member's_sign": {"agree": 3, "disagree": 0}, "on_each_pair's_order": {"agree": 3, "disagree": 0}, "mean_difference": 0.08, "mean_absolute_difference_as_percent_of_the_mean_size": 0.0, "mean_absolute_difference_in_changes_between_members_as_percent_of_their_mean_size": 0.0}, "PBEsol against r²SCAN": {"on_each_member's_sign": {"agree": 3, "disagree": 0}, "on_each_pair's_order": {"agree": 3, "disagree": 0}, "mean_difference": -0.0167, "mean_absolute_difference_as_percent_of_the_mean_size": 0.0, "mean_absolute_difference_in_changes_between_members_as_percent_of_their_mean_size": 4.5}}}]}